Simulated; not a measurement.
{"formula": "BaSrNiIr", "space_group": "R3m", "property": "magnetic moments under pressure", "method": {"name": "r²SCAN+rVV10, from cells of slightly less and more volume with the shape and atoms relaxed, at 0 K", "program": "dft", "known_error": "In our tests of r²SCAN on three strongly magnetic metals, the net moment's fall with pressure was within 12% of the measured one in two of them, but three times too small in YFe₂, and in 29 crystals whose d ln m/d ln V was 1 or more, another meta-GGA found no magnetic order in half, and typically differed by a factor of two in the rest."}, "notes": ["Its molecules, chains or layers are only weakly bound to one another, so the modulus, and any slope per GPa, is rough.", "The values leave out spin–orbit coupling."], "caution": "The crystal's structure or ground state is in some doubt; see the notes after the results.", "values": {"log_moment_slope_with_log_volume": -4.93, "hydrostatic_bulk_modulus_GPa": 20.4}, "structure": {"cell": {"a": 4.209, "c": 24.632}, "sites": [["Ba", "3a", 0, 0, 0], ["Sr", "3a", 0, 0, 0.1627], ["Ni", "3a", 0, 0, 0.4181], ["Ir", "3a", 0, 0, 0.7503]], "relaxed_in": "r²SCAN+rVV10", "starting_structure": "a calculated one from the Alexandria database"}, "ground_state": {"method": "r²SCAN+rVV10", "program": "dft", "energy_above_hull_meV_per_atom": 15, "magnetic_order": "ferromagnetic", "kind_of_order_is_decided_in_this_method": false}, "notes_on_the_results": {"notes": ["With 2% less and more volume (steps of 0.02 in ln V), and the shape and atoms relaxed, in the same magnetic order, the pressure changes by +0.45 and −0.37 GPa, which is a bulk modulus of 20.4 GPa. Each 1% of volume changes a by 0.12% and c by 0.76%.", "The integral of the spin density's size, which is 0.17 μB per atom, changes by +8.47% when squeezed and by −11.25% when stretched, so d ln m/d ln V is −4.93. The net moment changes by +0.052 and −0.069 μB per formula unit.", "The remaining notes are on the crystal's structure and ground state.", "The magnetic order is undecided, since a rougher run with opposed spins, which are slight within the atomic spheres, ended near or below parallel spins and wasn't followed up. DFT often gives a metal weak moments that the real one lacks, so this one's may not be real."]}, "run_times": {"this_property": ["r²SCAN+rVV10 relaxation in a fixed cell, 5 runs (4 atoms, 2,048 k-points, spin-polarised): from 52 s (2 steps) to 92 s (3 steps) on 16 vCPUs (AMD EPYC), summing to 5.7 min."]}}